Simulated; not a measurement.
{"formula": "MgZnSn2As4", "space_group": "I-4", "property": "self-trapping of a carrier as a small polaron", "of": {"carrier": "electron"}, "method": {"name": "r²SCAN+rVV10 supercell at one k-point, searched from several distortions in PBEsol, with the carrier's self-interaction avoided by taking its energy from an orbital of the distorted, neutral cell and its forces from a run with a twentieth of it", "program": "VASP 6.6.1, with our DFT code for the permittivities", "known_error": "In 34 cases in oxides and halides, of which only three were free holes, it agreed with measurement on whether a carrier traps itself."}, "notes": ["A starting distortion around a single atom was calculated for Sn, and for no other element.", "Only a few of the crystal's bonds and sites were distorted, so a trap elsewhere isn't ruled out.", "The values leave out spin–orbit coupling."], "caution": "The crystal's structure or ground state is in some doubt; see the notes after the results.", "structure": {"cell": {"a": 5.942, "c": 11.848}, "sites": [["Mg", "2a", 0, 0, 0], ["Zn", "2c", 0, 0.5, 0.25], ["Sn", "2b", 0, 0, 0.5], ["Sn", "2d", 0, 0.5, 0.75], ["As", "8g", 0.2376, 0.2593, 0.1288]], "relaxed_in": "r²SCAN+rVV10", "starting_structure": "a calculated one from the Open Quantum Materials Database"}, "values": {"trapping_energy_eV": 0.0}, "ground_state": {"method": "r²SCAN+rVV10", "program": "our DFT code", "energy_above_hull_meV_per_atom": 8, "magnetic_order": "none"}, "notes_on_the_results": {"notes": ["The supercell has 48 atoms, and its images lie 11.1 Å apart. In that cell, at one mean-value k-point, away from Γ, VASP relaxed three starting distortions with PBEsol, in which none bound the electron, and then the likeliest of them with r²SCAN+rVV10. In r²SCAN+rVV10, at that k-point, the undistorted cell's lowest empty orbital is 57% on As, 34% on Sn and 9% on Zn, counting only what lies within spheres about the atoms, which would miss much of it if it is s-like.", "No self-trapped electron was found. From the likeliest starting structure it spread too far to count as localised in both functionals, even when the forces that it exerts on the atoms were artificially increased. So the trapping energy is given as 0. A large polaron, wider than the cell, isn't ruled out.", "The remaining notes are on the crystal's structure and ground state.", "At its size, the gap in r²SCAN+rVV10 is typically 20 to 40% too narrow, by our tests, and can be under half the real one."]}, "run_times": {"this_property": ["Our DFT code, r²SCAN single point, 2 runs (8 atoms): 8 s (4×4×4 k-mesh) and 13 s (200 k-points) on 4 vCPUs.", "Our DFT code, r²SCAN single point with band energies, 2 runs (8 atoms, 128 k-points): 11 s (bands at 3 k-points) and 29 s (bands at 97 k-points) on 4 vCPUs (AMD EPYC).", "Our DFT code, r²SCAN DFPT Γ-point phonons, permittivity and Born charges with their ground state (8 atoms, 200 k-points, further k-points of its own for the field's response): 2.3 min on 16 vCPUs (AMD EPYC).", "pydefect, finite-size charge corrections, 2 runs: 3 s each on 4 vCPUs (AMD EPYC)."]}}